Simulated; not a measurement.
{"formula": "Ti2Pt2Ag", "space_group": "P4/mbm", "property": "optical response and colour of a metal", "method": {"name": "r²SCAN", "program": "dft", "known_error": "In our tests on 21 metals, its reflectance near 633 nm missed the measured one by 4 percentage points in the median, but by 19 to 28 in copper, TiN and AuAl₂, and in an earlier test by 38 in VN."}, "notes": ["The spectrum is that of independent particles, without local fields or spin–orbit coupling. The free electrons' damping isn't calculated, but taken as 0.1 eV. The transitions between bands are smeared by 0.1 eV, and their lifetimes, which would smooth peaks and dips, are left out.", "A reflectance is a flat surface's at normal incidence, and the colour is that of its mirror reflection in daylight. They and ε are means over polarisations. The film is free-standing and has that mean ε, and the sunlight is AM1.5G. The sphere is far smaller than the wavelength, and a value for a range is a mean over photon energy. The dip is the lowest clear local minimum from 390 to 750 nm, and its place is only rough.", "r²SCAN puts the filled d bands of Ag too high, so any transitions from them begin too low, in a true metal by some tenths of an eV. These are the figures of the magnetic order that is given, and can change much with that order. The plasma energy and colour can be far off if the moments are false.", "The lowest plasmon is taken as the first energy at which ε₁ rises through zero with an ε₂ under 2, or under 5 if that zero is sharp. The strongest peak of energy loss can lie far higher. Over 8 eV ε₁ often grazes zero, so the plasmon can be many eV wide, and another zero could have counted. Its energy hasn't been tested against measurement."], "caution": "The crystal's structure or ground state is in some doubt; see the notes after the results.", "values": {"unscreened_plasma_energy_of_free_electrons_eV": 3.62, "least_unscreened_plasma_energy_over_polarisations_eV": 3.41, "polarisation_of_plasmon_and_onset": "along c", "lowest_plasmon_eV": 11.65, "interband_onset_eV": null, "reflectance_percent": {"450 nm": 43, "550 nm": 53, "633 nm": 54, "650 nm": 54}, "permittivity_at_633_nm": {"ε1": 1.8, "ε2": 22}, "dip_in_reflectance": {"wavelength_nm": 420, "reflectance_percent": 41}, "interband_ε2": {"0.5 eV": 57, "0.75 eV": 44, "1 eV": 32, "1.25 eV": 27, "1.5 eV": 27, "2 eV": 21, "3 eV": 13, "5 eV": 14}, "colour_CIELAB": {"L*": 78, "a*": -2, "b*": 9, "C*": 9}, "sunlight_absorbed_by_an_opaque_piece_percent": 45, "daylight_through_a_10_nm_film_percent": 24, "width_of_hyperbolic_range_eV": 0.0, "absorption_of_a_small_sphere_in_water_um2_per_um3": {"400 to 700 nm": 15, "700 to 1350 nm": 5.1}, "mean_interband_ε2_from_800_to_2500_nm": 36}, "structure": {"cell": {"a": 7.597, "c": 2.854}, "sites": [["Ti", "4g", 0.1623, 0.6623, 0], ["Pt", "4h", 0.3662, 0.8662, 0.5], ["Ag", "2b", 0, 0, 0.5]], "relaxed_in": "r²SCAN", "starting_structure": "a guess, made by putting other elements into a known structure and scaling its cell"}, "ground_state": {"method": "r²SCAN", "program": "dft", "energy_above_hull_meV_per_atom": 63, "magnetic_order": "ferromagnetic", "kind_of_order_is_decided_in_this_method": false}, "notes_on_the_results": {"notes": ["The free electrons' plasma energy is 3.62 eV (3.4 across c and 4.0 along c). The plasmon is given for light polarised along c, where the crystal conducts best. That polarisation's ε₁ first rises through zero at 0.63 eV, but with an ε₂ of 52 that is too damped to count as a plasmon. The lowest zero that is sharp, or has little loss, is the plasmon at 11.65 eV.", "Up to 8 eV, the mean ε₂ of the transitions between bands has a local peak of 16 at 4.8 eV. For light polarised along c, the ε₂ of the transitions between bands is already over 1 at 0.3 eV, the lowest energy that is looked at, so no onset is given. A clear window, in which it stays under 1 just above the plasmon, is looked for only where the plasmon lies under 5 eV.", "At 633 nm, depending on the polarisation, it reflects 53% across c and 55% along c, a contrast of 2 points.", "Between 0.5 and 5 eV, a small sphere of it in water absorbs with its most prominent peak at 2.76 eV, where its cross-section for each volume is 21 μm² per μm³ and ε is 1.6 + 9.2i for the polarisation that absorbs most. By 5 eV that cross-section has risen further, to 37. The sphere's plasmon needs ε₁ near −3.5 and a small ε₂.", "From 2.90 eV to 4.89 eV, ε₁ is negative for one polarisation and positive for another, and that is the widest of several such stretches. But to count as hyperbolic it has to be larger in size than ε₂ in both, and no such range is 0.05 eV wide. Within that stretch it comes nearest at 4.24 eV, where ε is 5.0 + 15i across c and −3.6 + 12i along c.", "The remaining notes are on the crystal's structure and ground state.", "The crystal's relaxation moved far from the starting structure.", "The magnetic order is undecided, since the lowest states are too close to rank with confidence. DFT often gives a metal weak moments that the real one lacks, so this one's may not be real."]}, "run_times": {"this_property": ["r²SCAN single point with independent-particle optics (10 atoms, 550 k-points, 275-point k-mesh for the optics, 174 bands, k·p interpolation between the k-points, spin-polarised): 63 s on 16 vCPUs (AMD EPYC)."]}}